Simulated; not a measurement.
{"formula": "Ca3SiO", "space_group": "Imma", "property": "Seebeck coefficient against doping and temperature", "of": {"carriers": "holes"}, "method": {"name": "Boltzmann equation at a constant relaxation time, on HSE06's bands with spin–orbit coupling, as our own script fitted them to its levels and r²SCAN's", "program": "The DFT code and BoltzTraP2 26.3.1", "known_error": "In our tests on 16 doped crystals with gaps under 1 eV in r²SCAN, it missed 66 measured coefficients by 20 μV/K in the median, and nine in ten by under 70."}, "notes": ["BoltzTraP2 interpolated the bands from 311 k-points that symmetry leaves distinct, and misses further points near the edges by about 2 meV.", "Each mass is that of one parabolic band with as many holes and the same conductivity or Seebeck coefficient. Those are of the holes alone, and count the undoped crystal's own among them.", "The values without an axis are for grains of all orientations side by side.", "While one sign of carrier conducts, the coefficient depends on how the relaxation time changes with energy, and not on its length. The second set of values has scattering in proportion to the density of states, which in doped crystals missed measurements by more, nearly always falling short, and sometimes had the wrong sign.", "The highest power factor is sought among the dopings of 10¹⁷ to 10²¹ per cm³ that give the coefficient the carriers' own sign, and leave the Fermi level within 0.5 eV of the gap.", "Doping only moves the Fermi level in the static crystal's bands, which is crude at 10²¹ per cm³. Phonon drag and polarons are left out, and whether the crystal can be so doped or so heated isn't calculated.", "The remaining notes are on the crystal's structure and ground state.", "A measured crystal that otherwise matches it is reported with a distortion to a lower symmetry, which the calculated one lacks."], "caution": "Some of these results are doubtful; see the notes after them.", "structure": {"cell": {"a": 6.637, "b": 9.388, "c": 6.66}, "sites": [["Ca", "4e", 0, 0.25, 0.0368], ["Ca", "8g", 0.25, 0.5185, 0.25], ["Si", "4e", 0, 0.25, 0.5011], ["O", "4a", 0, 0, 0]], "relaxed_in": "r²SCAN", "starting_structure": "a calculated one from the Materials Project"}, "values": {"net_doping_per_cm3": [1e+18, 1e+19, 1e+20, 1e+21], "seebeck_coefficient_microvolt_per_K": {"300 K": [402, 219, 78, 22], "600 K": [502, 314, 142, 46], "900 K": [251, 364, 191, 71]}, "seebeck_coefficient_with_scattering_by_density_of_states_microvolt_per_K": {"300 K": [302, 143, 38, -6], "600 K": [415, 235, 80, -8], "900 K": [121, 279, 117, -3]}, "seebeck_coefficient_by_axis_microvolt_per_K": {"a": {"300 K": [408, 224, 81, 23], "600 K": [507, 319, 145, 47], "900 K": [236, 368, 195, 73]}, "b": {"300 K": [391, 208, 75, 21], "600 K": [494, 306, 137, 45], "900 K": [274, 359, 187, 70]}, "c": {"300 K": [412, 227, 79, 22], "600 K": [506, 318, 143, 46], "900 K": [240, 366, 192, 70]}}, "conductivity_over_relaxation_time_1e18_per_ohm_m_s": {"300 K": [0.15, 1.5, 14, 80], "600 K": [0.14, 1.4, 13, 77], "900 K": [0.27, 1.3, 12, 73]}, "conductivity_over_relaxation_time_by_axis_1e18_per_ohm_m_s": {"a": {"300 K": [0.13, 1.3, 13, 79], "600 K": [0.13, 1.3, 12, 76], "900 K": [0.26, 1.2, 11, 72]}, "b": {"300 K": [0.18, 1.8, 15, 83], "600 K": [0.16, 1.6, 14, 80], "900 K": [0.29, 1.4, 12, 76]}, "c": {"300 K": [0.13, 1.3, 13, 77], "600 K": [0.13, 1.3, 12, 75], "900 K": [0.26, 1.2, 11, 70]}}, "undoped_seebeck_coefficient_microvolt_per_K": {"300 K": -58, "600 K": 35, "900 K": 52}, "undoped_seebeck_coefficient_with_scattering_by_density_of_states_microvolt_per_K": {"300 K": -152, "600 K": -93, "900 K": -58}, "undoped_seebeck_coefficient_by_axis_microvolt_per_K": {"a": {"300 K": -150, "600 K": -2, "900 K": 31}, "b": {"300 K": 83, "600 K": 93, "900 K": 87}, "c": {"300 K": -132, "600 K": 10, "900 K": 36}}, "undoped_conductivity_over_relaxation_time_1e18_per_ohm_m_s": {"300 K": 2e-05, "600 K": 0.019, "900 K": 0.23}, "undoped_conductivity_over_relaxation_time_by_axis_1e18_per_ohm_m_s": {"a": {"300 K": 1.9e-05, "600 K": 0.018, "900 K": 0.23}, "b": {"300 K": 2.2e-05, "600 K": 0.02, "900 K": 0.24}, "c": {"300 K": 1.9e-05, "600 K": 0.018, "900 K": 0.23}}, "undoped_carriers_of_each_sign_per_cm3": {"300 K": 65000000000000.0, "600 K": 6.8e+16, "900 K": 9.8e+17}, "fermi_level_below_the_valence_band_top_eV": {"300 K": [-0.04, 0.03, 0.15, 0.47], "600 K": [-0.15, -0.03, 0.13, 0.46], "900 K": [-0.26, -0.12, 0.09, 0.43]}, "conductivity_mass_in_electron_masses": {"300 K": [0.19, 0.19, 0.2, 0.35], "600 K": [0.2, 0.21, 0.22, 0.37], "900 K": [0.23, 0.23, 0.24, 0.39]}, "seebeck_mass_in_electron_masses": {"300 K": [0.49, 0.52, 0.58, 0.73], "600 K": [0.56, 0.57, 0.61, 0.77], "900 K": [0.61, 0.61, 0.64, 0.81]}, "highest_power_factor_over_relaxation_time_1e10_W_per_m_K2_s": {"300 K": 9.1, "600 K": 26, "900 K": 45}, "doping_at_that_power_factor_per_cm3": {"300 K": 4e+19, "600 K": 1e+20, "900 K": 2e+20}, "seebeck_coefficient_at_that_power_factor_microvolt_per_K": {"300 K": 121, "600 K": 132, "900 K": 141}, "gap_of_these_bands_eV": 0.58}, "ground_state": {"method": "r²SCAN", "program": "dft", "energy_above_hull_meV_per_atom": 0, "magnetic_order": "none"}, "notes_on_the_results": {"notes": ["The bands are r²SCAN's, corrected by a fit to HSE06's own levels at 44 k-points. Near the edges the fit misses a point that is left out of it by about 2 meV, on average.", "The bands have a gap of 0.58 eV, against a gap of 0.30 eV in r²SCAN with spin–orbit coupling.", "Within 0.3 eV of their top, the valence bands have maxima at Γ (one valley, shared by 2 bands) and at Γ (one valley, 0.05 eV lower).", "The undoped crystal's own electrons and holes change the coefficient by 10 μV/K or more up to 10¹⁸ per cm³ at 900 K, and the second set's often at heavier doping and lower temperature too. Those values hang on the gap, and on giving electrons and holes the same relaxation time.", "The undoped values hang on the gap, and the coefficient above all on the assumption that electrons and holes have the same relaxation time. At 600 and 900 K the two sets disagree even in its sign, so the bands alone don't settle it. At 300 and 600 K they hold only for a perfect crystal, since a real one's defects can outnumber so few carriers. At 300 K the coefficient can be tens of μV/K off, since the sums count no state over 18 kT from the Fermi level.", "The remaining notes are on the crystal's structure and ground state.", "In r²SCAN, a gap as narrow as this crystal's is often half the real one, or less."]}, "run_times": {"this_property": ["r²SCAN+SOC single point with band energies, 7 runs (10 atoms, 108 k-points): from 21 s (bands at 55 k-points) to 50 s (bands at 122 k-points) on 16 vCPUs, summing to 3.8 min.", "Gaussian-process model of a hybrid's correction to the bands, 3 runs: 1 to 2 s each on 4 vCPUs (Intel Xeon), summing to 4 s.", "HSE06+SOC single point with band energies, 2 runs (10 atoms, 3×3×3 k-mesh, light settings): 3.2 min (bands at 16 k-points) and 6.8 min (bands at 20 k-points) on 16 vCPUs (AMD EPYC).", "BoltzTraP2, band interpolation and Boltzmann transport (10 atoms, 8 bands, 311 irreducible k-points): 10 s on 4 vCPUs (Intel Xeon).", "BoltzTraP2, band interpolation and search for valleys (10 atoms, 8 bands, 311 irreducible k-points): 9 s on 4 vCPUs (Intel Xeon).", "Together these used 3.7 vCPU-hours."]}}